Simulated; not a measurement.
{"formula": "YAcCo4B4", "space_group": "P4/mmm", "property": "plasma frequency and Fermi velocity", "method": {"name": "r²SCAN", "program": "The DFT code and BoltzTraP2 26.3.1", "known_error": "In our tests on 28 metals, its plasma frequencies missed the measured ones by 13% in the median and were mostly too high, most of all in the magnets Fe and FeSn, at 1.7 and 2.6 times the measured."}, "notes": ["BoltzTraP2 interpolated the bands from 385 irreducible k-points. The sums over the Fermi surface are at 300 K, without spin–orbit coupling. The plasma frequency is Drude's, unscreened. All electrons are taken to have one mean free path λ, which isn't calculated. Correlations that make electrons heavier are left out.", "The remaining notes are on the crystal's structure and ground state.", "r²SCAN puts the magnetic metals Cr, Fe and Co too low in energy beside many of their compounds, so one that has been made can seem unstable, most of all where that element is among its competing phases."], "values": {"plasma_frequency_eV": 3.22, "rms_fermi_velocity_1e5_m_per_s": 3.51, "resistivity_times_mean_free_path_1e-16_ohm_m2": 18.2, "lowest_plasma_frequency_eV": 3.1, "highest_plasma_frequency_eV": 3.46, "resistivity_times_mean_free_path_along_best_axis_1e-16_ohm_m2": 16.4, "resistivity_times_mean_free_path_along_worst_axis_1e-16_ohm_m2": 19.3}, "structure": {"cell": {"a": 3.572, "c": 10.08}, "sites": [["Y", "1a", 0, 0, 0], ["Ac", "1d", 0.5, 0.5, 0.5], ["Co", "4i", 0, 0.5, 0.2302], ["B", "2g", 0, 0, 0.3135], ["B", "2h", 0.5, 0.5, 0.1439]], "relaxed_in": "r²SCAN", "starting_structure": "a guess, made by putting other elements into another crystal's structure, and relaxing or resizing it with learned potentials"}, "ground_state": {"method": "r²SCAN", "program": "dft", "energy_above_hull_meV_per_atom": 3, "magnetic_order": "none"}, "notes_on_the_results": {"notes": ["The plasma frequency is 3.10 eV in the ab plane and 3.46 along c, with a root mean square of 3.22. On their own k-mesh, these sums have 0.41 states per eV and atom at the Fermi level.", "The resistivity times λ is 19.3 × 10⁻¹⁶ Ω m² in the ab plane and 16.4 along c, with a harmonic mean of 18.2."]}, "run_times": {"this_property": ["r²SCAN single point with band energies (10 atoms, 384 k-points, bands at 72 k-points): 16 s on 4 vCPUs (AMD EPYC).", "r²SCAN single point with band energies, 4 runs (10 atoms, 384 k-points): from 9 s (bands at 385 k-points) to 21 s (bands at 320 k-points) on 16 vCPUs, summing to 59 s.", "BoltzTraP2, band interpolation and Boltzmann transport, 3 runs (10 atoms, 9 bands): from 4 s (72 irreducible k-points) to 5 s (385 irreducible k-points) on 4 vCPUs (AMD EPYC), summing to 14 s.", "Together these used 18 vCPU-minutes."]}}